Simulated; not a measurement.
{"series": "Exchange of Cl in MCl3 with SiH4, giving the hydride and SiH3–Cl, in the gas", "what_changes": "the central atom, M", "about": "These values are gathered from the members' own records, and the series may have further members that aren't given here. A pair of members is compared in the methods that have both. The methods disagree on it if two put it in opposite orders, each by more than any stated margin, and it's otherwise too close to tell if one is within that margin. Signs are counted likewise. A percentage is null where the mean size is within the margin. Agreement between methods doesn't show that they're right.", "quantities": [{"quantity": "the reaction's enthalpy at 298 K, in kJ/mol", "methods_and_checks": ["Single points, in Gaussian bases, on PBE0-D3(BJ) structures, with shared vibrational and spin–orbit terms. CCSD(T) is in a triple-zeta basis, with MP2's correction to quadruple zeta. A member may never have been made. The check that follows covers only the members that are marked as within it. On 30 measured exchange enthalpies (nearly all the mean, per ligand, of replacing all of a centre's halides, methyls or hydrides with HF or water), ωB97M-V is off by a mean of 5 kJ/mol (11%), and passes the marks that were set beforehand."], "members": [{"member": "RuCl3", "note": "The DFT code warned of RuCl3 in CCSD(T) (reference not lowest), so that method's value is less sure.", "ωB97M-V": -71.3, "PBE0-D3(BJ)": -62.5, "r²SCAN-D4": -46.6, "ωB97M(2)": -59.7, "CCSD(T)": -70.0}, {"member": "RhCl3", "note": "The methods disagree on the spin of RhCl3: the triplet is lower in PBE0-D3(BJ) and r²SCAN-D4. Every value is for the singlet. In ωB97M-V the singlet of RhHCl2 is only 7 kJ/mol higher, which is too little to be sure of its spin. CCSD(T) is unsure for RhHCl2, whose T1 diagnostic is 0.041. The DFT code warned of RhHCl2 in CCSD(T) (reference not lowest), so that method's value is less sure.", "ωB97M-V": -104.5, "PBE0-D3(BJ)": -104.4, "r²SCAN-D4": -99.7, "ωB97M(2)": -87.4, "CCSD(T)": -104.8}, {"member": "IrCl3", "note": "The DFT code warned of IrCl3 in CCSD(T) (reference not lowest), so that method's value is less sure. The DFT code warned of IrHCl2 in CCSD(T) (reference not lowest), so that method's value is less sure.", "ωB97M-V": -105.6, "PBE0-D3(BJ)": -98.2, "r²SCAN-D4": -93.4, "ωB97M(2)": -99.5, "CCSD(T)": -107.3}], "agreement": {"margin": 4.0, "all methods": {"on_each_member's_sign": {"agree": 3, "disagree": 0}, "on_each_pair's_order": {"agree": 2, "disagree": 1}}, "PBE0-D3(BJ) against ωB97M-V": {"on_each_member's_sign": {"agree": 3, "disagree": 0}, "on_each_pair's_order": {"agree": 2, "disagree": 0, "too_close_to_tell": 1}, "mean_difference": 5.43, "mean_absolute_difference_as_percent_of_the_mean_size": 5.8, "mean_absolute_difference_in_changes_between_members_as_percent_of_their_mean_size": 25.4}, "r²SCAN-D4 against ωB97M-V": {"on_each_member's_sign": {"agree": 3, "disagree": 0}, "on_each_pair's_order": {"agree": 2, "disagree": 0, "too_close_to_tell": 1}, "mean_difference": 13.9, "mean_absolute_difference_as_percent_of_the_mean_size": 14.8, "mean_absolute_difference_in_changes_between_members_as_percent_of_their_mean_size": 58.0}, "ωB97M(2) against ωB97M-V": {"on_each_member's_sign": {"agree": 3, "disagree": 0}, "on_each_pair's_order": {"agree": 2, "disagree": 0, "too_close_to_tell": 1}, "mean_difference": 11.6, "mean_absolute_difference_as_percent_of_the_mean_size": 12.4, "mean_absolute_difference_in_changes_between_members_as_percent_of_their_mean_size": 32.1}, "CCSD(T) against ωB97M-V": {"on_each_member's_sign": {"agree": 3, "disagree": 0}, "on_each_pair's_order": {"agree": 2, "disagree": 0, "too_close_to_tell": 1}, "mean_difference": -0.233, "mean_absolute_difference_as_percent_of_the_mean_size": 1.2, "mean_absolute_difference_in_changes_between_members_as_percent_of_their_mean_size": 8.7}}}, {"quantity": "the saddle point's enthalpy over the separate reactants at 298 K, in kJ/mol", "methods_and_checks": ["Single points, in Gaussian bases, on PBE0-D3(BJ) structures, with shared vibrational and spin–orbit terms. CCSD(T) is in a triple-zeta basis, with MP2's correction to quadruple zeta. A member may never have been made. The check that follows covers only the members that are marked as within it. A check on 9 measured activation energies (of β-hydride elimination from alkyls of B, Al and Ga, and of the decay of SiH4, Si2H6 and GeH4) missed its marks, as only 5 gave a saddle in PBE0. With ωB97M-V added for such saddles, 9 of the same cases give one, and ωB97M-V is off by a mean of 10 kJ/mol (6.3%), and most on Si2H6, whose saddle lies under its products. Its changes between like molecules are 83% off, and too few are clear for a verdict. Any complex of the two reactants isn't calculated here. Where a Lewis acid meets a base such as NH3 or H2O, the barrier from their complex can be higher by 100 kJ/mol or more."], "members": [{"member": "RuCl3", "note": "The saddle lies below the separate reactants, which first bind to each other. Oxidative addition followed by reductive elimination, a common path on a centre with d electrons to spare, wasn't searched. The DFT code warned of RuCl3 in CCSD(T) (reference not lowest), so that method's value is less sure.", "ωB97M-V": -14.5, "PBE0-D3(BJ)": -27.4, "r²SCAN-D4": -32.0, "ωB97M(2)": -17.0, "CCSD(T)": -23.3}, {"member": "RhCl3", "note": "The saddle lies below the separate reactants, which first bind to each other. The saddle is a singlet, and leads to products of that spin or to their complex. Reaching the triplet product needs a change of spin, and a saddle in that spin may lie lower. Oxidative addition followed by reductive elimination, a common path on a centre with d electrons to spare, wasn't searched. The methods disagree on the spin of RhCl3: the triplet is lower in PBE0-D3(BJ) and r²SCAN-D4. Every value is for the singlet. Its own record has more doubts.", "ωB97M-V": -50.6, "PBE0-D3(BJ)": -60.7, "r²SCAN-D4": -66.9, "ωB97M(2)": -68.3, "CCSD(T)": -67.9}], "agreement": {"margin": 4.0, "all methods": {"on_each_member's_sign": {"agree": 2, "disagree": 0}, "on_each_pair's_order": {"agree": 1, "disagree": 0}}, "PBE0-D3(BJ) against ωB97M-V": {"on_each_member's_sign": {"agree": 2, "disagree": 0}, "on_each_pair's_order": {"agree": 1, "disagree": 0}, "mean_difference": -11.5, "mean_absolute_difference_as_percent_of_the_mean_size": 35.3, "mean_absolute_difference_in_changes_between_members_as_percent_of_their_mean_size": 7.8}, "r²SCAN-D4 against ωB97M-V": {"on_each_member's_sign": {"agree": 2, "disagree": 0}, "on_each_pair's_order": {"agree": 1, "disagree": 0}, "mean_difference": -16.9, "mean_absolute_difference_as_percent_of_the_mean_size": 51.9, "mean_absolute_difference_in_changes_between_members_as_percent_of_their_mean_size": 3.3}, "ωB97M(2) against ωB97M-V": {"on_each_member's_sign": {"agree": 2, "disagree": 0}, "on_each_pair's_order": {"agree": 1, "disagree": 0}, "mean_difference": -10.1, "mean_absolute_difference_as_percent_of_the_mean_size": 31.0, "mean_absolute_difference_in_changes_between_members_as_percent_of_their_mean_size": 42.1}, "CCSD(T) against ωB97M-V": {"on_each_member's_sign": {"agree": 2, "disagree": 0}, "on_each_pair's_order": {"agree": 1, "disagree": 0}, "mean_difference": -13.1, "mean_absolute_difference_as_percent_of_the_mean_size": 40.1, "mean_absolute_difference_in_changes_between_members_as_percent_of_their_mean_size": 23.5}}}]}